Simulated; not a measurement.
{"step": "HCOOH* → HCOO* + H*", "covered_by": "(EtCp)*, 3 in the cell, or 1.9 a nm²", "abbreviations": {"EtCp": "ethylcyclopentadienyl, C7H9"}, "face": "Ir(111)", "about": "Part of a network of reactions for the thermal atomic layer deposition of Ir on itself. The slab was cut from the crystal at rev-vdW-DF2's lattice (a = 3.859 Å), and is 11.1 Å thick, with its lowest 67% of atoms held. In rev-vdW-DF2's tests of this slab with Cl, CO and an adatom, a finer k-mesh than the energies' moved an energy of adsorption by up to 0.02 eV (1.0%), a wider cell (where the site was the same) by 0.05 eV (2.3%), and more held layers by 0.06 eV (2.9%), where the percentages are of those energies' mean size.", "method": "Plane-wave PAW DFT in our DFT code. rev-vdW-DF2 made the structures and vibrations, from starts that learned potentials proposed, and r²SCAN+rVV10, optB88-vdW and RPBE are single points on those structures. optB88-vdW is close kin to rev-vdW-DF2, so their agreement shows little. RPBE has no dispersion, so it binds large fragments too weakly, to the slab and to each other. A star marks what is adsorbed. Energies are electronic, with no zero-point energy unless they say so. PET-MAD ran with D3 dispersion. The slab is Ir150, with its lowest 100 atoms held, in a cell of 1.61 nm² by 30 Å, with a dipole correction. Its k-mesh is 2×2 shifted for structures and 3×3 shifted for energies, which are extrapolated from a Gaussian smearing of 0.2 eV. Each energy had a search for lower electronic states. rev-vdW-DF2's also tested for a magnet, and the other methods have spin only where it found one. In a bond or a structure the slab's atoms are marked (s) and the layer's (l), and z is from the slab's highest atom under the layer alone. Atoms count as bonded within 1.22 times the sum of their covalent radii plus 0.1 Å, and hollows of different stacking aren't told apart. Wavenumbers are with the slab held still, so by the reduced mass the stretch of a bond to one of its atoms is too low, by up to about half where that atom is much the lighter. The layer is held still too, so the stretch of a heavy atom's bond to one of its light atoms can be several times too low. The layer's copies are spectators, and whatever the equation names is added to them. Every structure has that same count, which stay whole on the slab but are arranged anew, and its energy is taken against the layer alone, as its own search arranged it, which needn't be the lowest way. What is added can squeeze the spectators into the rest of a small cell, which can cost more than on a wide face at this coverage. Only a metal atom that is added, bare or in a complex, may bond to spectators, and not if one of its ligands is their like. Any other bond to one counts as another species, and so as another step. Whether such a layer would form, or last at a process's temperature, isn't tested here. Each reactant and product is at its lowest found, in a cell of its own with the whole layer.", "the_layer_alone_in_rev-vdW-DF2": {"copies_by_their_bonds": {"C to 1 Ir (×5)": 3}}, "search": "The learned potential PET-MAD began 18 scans and 40 guesses with the bonds half made, tried tops in 64 further arrangements of the spectators, and refined the lowest. DFT tried 3 of its lowest paths, and a lower one may exist. Moves between sites, of the spectators too, are taken to be faster than the step.", "known_errors": ["Against 15 barriers of small molecules on Ru, Rh, Ir and NiAl, derived from measurements (three are those of functionals that match molecular beams, one of them RPBE), the mean absolute error was 0.41 eV (46% of the mean size) in rev-vdW-DF2, 0.50 (55%) in r²SCAN+rVV10, 0.35 (39%) in optB88-vdW and 0.16 (18%) in RPBE. On average rev-vdW-DF2 put the 7 from the gas 0.56 eV (77%) too low, the 5 splittings on the surface 0.29 eV (31%) too low and the 3 recombinations 0.28 eV (22%) too high. In rev-vdW-DF2, 29 differences between them of over 0.2 eV (0.87 on average) were 58% off, and 86% had the right sign. So rev-vdW-DF2 missed our pass mark (0.2 eV and 25%, with differences under 50% off and 85% right in sign). RPBE met it. Trends between faces are barely tested. No measured case had a halogen, a precursor or a large ligand, or was on Mo or a silicide.", "That check is of clean faces. Among spectators only two values were checked, water's binding among O on Ru and CO's barrier to burning among O on Rh (with 0.44 of a layer, against the measured 0.5), and the mean absolute error was 0.18 eV (20% of the mean size) in rev-vdW-DF2, 0.33 (37%) in r²SCAN+rVV10, 0.18 (21%) in optB88-vdW and 0.27 (30%) in RPBE. These are too few for a pass.", "A lower arrangement may exist. A fragment that is no step's reactant has seldom had such a start.", "Of 161 random states and tops on covered faces, a search twice as long from another seed found one lower by over 0.1 eV for 29 (18%), by 1.12 eV at most, and only a higher one for 25. It found one for 1 of the 2 that had none.", "In 14 random cases with no spin in the narrower cells, VASP's r²SCAN+rVV10 gave the saddles' heights over their two ends within 0.008 eV of this program's on average (1.0% of their mean size), and 0.04 eV at worst."], "outcome": "The top is a saddle that was converged on DFT's forces, with a negative curvature along its mode. DFT relaxations from its two sides gave the structures before and after it. Those could stop at 0.05 eV/Å, so either may be a shelf and no true minimum.", "top_above_the_reactants_eV": {"covered": {"rev-vdW-DF2": 0.18, "r²SCAN+rVV10": 0.06, "optB88-vdW": 0.23, "RPBE": 0.62, "range": "0.56 eV, 206% of their mean size (0.17 eV without RPBE)"}, "clean": {"rev-vdW-DF2": 0.39, "r²SCAN+rVV10": 0.41, "optB88-vdW": 0.37, "RPBE": 0.43}}, "top_above_the_free_molecule_eV": {"covered": {"rev-vdW-DF2": -0.44, "r²SCAN+rVV10": -0.64, "optB88-vdW": -0.48, "RPBE": 0.55, "range": "1.19 eV, 226% of their mean size (0.20 eV without RPBE)", "signs": "differ, but only by RPBE's"}, "clean": {"rev-vdW-DF2": -0.35, "r²SCAN+rVV10": -0.55, "optB88-vdW": -0.38, "RPBE": 0.37}}, "top_above_the_products_eV": {"covered": {"rev-vdW-DF2": 0.71, "r²SCAN+rVV10": 0.82, "optB88-vdW": 0.73, "RPBE": 1.21, "range": "0.50 eV, 58% of their mean size (0.11 eV without RPBE)"}, "clean": {"rev-vdW-DF2": 1.01, "r²SCAN+rVV10": 1.2, "optB88-vdW": 1.0, "RPBE": 0.85}}, "reaction_energy_eV": {"covered": {"rev-vdW-DF2": -0.53, "r²SCAN+rVV10": -0.76, "optB88-vdW": -0.5, "RPBE": -0.59, "range": "0.26 eV, 44% of their mean size (0.26 eV without RPBE)", "signs": "agree"}, "clean": {"rev-vdW-DF2": -0.62, "r²SCAN+rVV10": -0.78, "optB88-vdW": -0.63, "RPBE": -0.43}}, "rise_of_the_top_from_the_clean_face_eV": {"rev-vdW-DF2": -0.09, "r²SCAN+rVV10": -0.09, "optB88-vdW": -0.1, "RPBE": 0.18, "range": "0.28 eV, 243% of their mean size (0.01 eV without RPBE)", "signs": "differ, but only by RPBE's"}, "rates": {"about": "By transition-state theory, at kT/h over the highest in free energy of the top and the two sides, with no tunnelling, diffusion or count of equivalent paths. Where two fragments meet, a constant is per site, and is to be multiplied by both coverages. The adsorbate's atoms vibrate harmonically on a rigid slab, with imaginary modes and those under 50 cm⁻¹ raised to that, which understates the entropy of what is loosely bound. They leave out the layer's own vibrations and the entropy of its arrangements.", "°C": [200, 300, 400], "forward": {"rev-vdW-DF2_zero_point_change_to_the_top_eV": -0.16, "rev-vdW-DF2_prefactor_over_the_top_at_300_°C_per_s": "1.4e+11", "log10_rate_constant_per_s": {"rev-vdW-DF2": [10.9, 11.0, 11.0], "r²SCAN+rVV10": [12.2, 12.0, 11.9], "optB88-vdW": [10.3, 10.5, 10.6], "RPBE": [6.1, 7.0, 7.7], "range": [6.1, 5.0, 4.2], "range_without_RPBE": [1.9, 1.5, 1.3]}}, "backward": {"rev-vdW-DF2_zero_point_change_to_the_top_eV": -0.09, "rev-vdW-DF2_prefactor_over_the_top_at_300_°C_per_s": "1.5e+13", "log10_rate_constant_per_s": {"rev-vdW-DF2": [6.5, 7.7, 8.6], "r²SCAN+rVV10": [5.3, 6.8, 7.8], "optB88-vdW": [6.3, 7.5, 8.4], "RPBE": [1.1, 3.3, 4.8], "range": [5.4, 4.4, 3.8], "range_without_RPBE": [1.2, 0.9, 0.8]}}, "from_the_gas": {"about": "Of an ideal gas that is trapped at every collision, and then either leaves or takes this step, on 15 sites a nm². It assumes a free way to where the path begins, which may be a ready hole in the layer, so the real chance may be orders of magnitude lower.", "collisions_per_site_and_s_at_10_Pa": [12000.0, 11000.0, 10000.0], "log10_chance_per_collision_if_the_way_in_is_free": {"rev-vdW-DF2": [0.0, -0.1, -0.2], "r²SCAN+rVV10": [0.0, 0.0, 0.0], "optB88-vdW": [0.0, 0.0, -0.1], "RPBE": [-8.7, -7.8, -7.2], "range": [8.7, 7.8, 7.2], "range_without_RPBE": [0.0, 0.1, 0.2]}}}, "in_rev-vdW-DF2": {"apart": {"HCOOH*": "no bond to the slab", "H*": "H to 1 Ir", "HCOO*": "O to 1 Ir (×2)"}, "along_the_path": {"before": {"eV_against_the_top_on_the_structures_mesh": -0.09, "parting_O4–H5_Å": 1.05, "bonded": "O to 1 Ir"}, "top": {"eV_against_the_top_on_the_structures_mesh": 0.0, "parting_O4–H5_Å": 1.29, "bonded": "O to 1 Ir; H to 1 Ir"}, "after": {"eV_against_the_top_on_the_structures_mesh": -0.49, "parting_O4–H5_Å": 2.55, "bonded": "O to 1 Ir (×2); H to 1 Ir"}}, "at_the_top": {"bonds_to_the_slab_Å": {"O1–Ir(s)": [2.18], "H5–Ir(s)": [1.8]}, "own_bonds_Å": {"O1–C2": 1.26, "C2–H3": 1.11, "C2–O4": 1.27}, "bader_charge_e": -0.27, "bader_charges_e": {"O1": -1.11, "C2": 1.57, "H3": 0.05, "O4": -1.09, "H5": 0.3}, "work_function_eV": {"the_layer_alone": 3.85, "with_it": 3.85}, "wavenumbers_cm-1": "872i 87 108 145 238 289 342 697 705 966 984 1295 1341 1585 2881", "to_the_nearest_spectators_Å": ["O1–H(l) 2.30", "O1–H(l) 2.41", "O4–H(l) 2.82"], "structure_Å": "O1 0.00 0.00 2.02; C2 -0.71 0.59 2.88; H3 -0.54 0.28 3.93; O4 -1.60 1.48 2.71; H5 -1.61 1.87 1.47; Ir(s) -0.02 0.08 -0.16; Ir(s) -1.40 2.45 -0.23; H(l) -0.14 -2.28 2.28; H(l) 2.12 1.11 2.30; H(l) -4.32 0.81 2.38"}}, "notes": ["HCOOH* is bound differently on the clean face (O to 1 Ir), so the two faces' values are of unlike states.", "Some of the clean face's values are from a cell of another width."], "doubts": ["The barrier to getting through the layer from the gas has no estimate here, and may be what limits this step."], "run_times": ["a search for a fragment's layers with the learned potential PET-MAD (262 atoms): 4,219 s on 16 vCPUs (AMD EPYC).", "anneals by molecular dynamics, and relaxations with a learned potential, and not DFT (198 atoms): 129 s on one shared H100.", "relaxations with a learned potential, and not DFT (198 atoms): 2 s on one shared H100.", "rev-vdW-DF2 relaxation of a slab in our DFT code, 4 runs (198 atoms): 288 to 540 s each on 16 vCPUs (AMD EPYC).", "a run of our DFT code that needed more memory, 2 runs (198 atoms): 354 to 375 s each on 16 vCPUs (AMD EPYC).", "rev-vdW-DF2 single point on a slab in our DFT code, with a search for lower electronic states, 3 runs (198 to 203 atoms): 757 to 1,444 s each on 32 vCPUs (AMD EPYC, Intel Xeon).", "a search for a fragment's poses with the learned potential PET-MAD (155 atoms): 1,364 s on 16 vCPUs (AMD EPYC).", "a search for a step's saddles with the learned potential PET-MAD, 2 runs (155 to 203 atoms): 1,825 to 3,084 s each on 16 vCPUs (AMD EPYC).", "a search for a fragment's poses among spectators with the learned potential PET-MAD (203 atoms): 879 s on 16 vCPUs (AMD EPYC).", "rev-vdW-DF2 search for a saddle and its ends in our DFT code, with the learned potential PET-MAD choosing the steps (203 atoms): 2,679 s on 16 vCPUs (AMD EPYC).", "r²SCAN+rVV10 single point on a slab in our DFT code, with a search for lower electronic states (198 atoms): 1,107 s on 16 vCPUs (AMD EPYC).", "optB88-vdW single point on a slab in our DFT code, with a search for lower electronic states (198 atoms): 340 s on 16 vCPUs (AMD EPYC).", "RPBE single point on a slab in our DFT code, with a search for lower electronic states (198 atoms): 311 s on 16 vCPUs (AMD EPYC).", "rev-vdW-DF2 single point on a slab in our DFT code, with a search for lower electronic states (198 atoms): 130 s on 16 vCPUs (AMD EPYC).", "r²SCAN+rVV10 single point on a slab in our DFT code, with a search for lower electronic states (203 atoms): 594 s on 32 vCPUs (AMD EPYC).", "optB88-vdW single point on a slab in our DFT code, with a search for lower electronic states (203 atoms): 234 s on 32 vCPUs (Intel Xeon).", "RPBE single point on a slab in our DFT code, with a search for lower electronic states (203 atoms): 208 s on 32 vCPUs (Intel Xeon).", "rev-vdW-DF2 force constants of an adsorbate by finite differences in our DFT code (203 atoms): 1,914 s on 16 vCPUs (AMD EPYC)."]}